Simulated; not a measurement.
{"formula": "AgIn3Sn2", "space_group": "Cmmm", "property": "plasma frequency and Fermi velocity", "method": {"name": "r²SCAN", "program": "The DFT code and BoltzTraP2 26.3.1", "known_error": "In our tests on 28 metals, its plasma frequencies missed the measured ones by 13% in the median and were mostly too high, most of all in the magnets Fe and FeSn, at 1.7 and 2.6 times the measured."}, "notes": ["BoltzTraP2 interpolated the bands from 1571 irreducible k-points. The sums over the Fermi surface are at 300 K, without spin–orbit coupling. The plasma frequency is Drude's, unscreened. All electrons are taken to have one mean free path λ, which isn't calculated. Correlations that make electrons heavier are left out.", "The remaining notes are on the crystal's structure and ground state.", "r²SCAN puts grey tin, the reference for Sn, about 0.1 eV per atom too far below white tin, the metal (against the real difference in Mehl et al., arXiv:2010.07168). So a metal's formation energy can be about 0.1 eV too high for each Sn atom, as our fit to measured intermetallics also finds, with a wide scatter. That changes its energy above the hull only where elemental Sn is a competing phase."], "structure": {"cell": {"a": 5.319, "b": 17.003, "c": 3.36}, "sites": [["Ag", "2a", 0, 0, 0], ["In", "2c", 0.5, 0, 0.5], ["In", "4i", 0, 0.3138, 0], ["Sn", "4j", 0, 0.1406, 0.5]], "relaxed_in": "r²SCAN", "starting_structure": "a calculated one from the Alexandria database"}, "values": {"plasma_frequency_eV": 7.49, "rms_fermi_velocity_1e5_m_per_s": 11.7, "resistivity_times_mean_free_path_1e-16_ohm_m2": 10.9, "lowest_plasma_frequency_eV": 5.68, "highest_plasma_frequency_eV": 8.33, "resistivity_times_mean_free_path_along_best_axis_1e-16_ohm_m2": 9.27, "resistivity_times_mean_free_path_along_worst_axis_1e-16_ohm_m2": 16.4}, "ground_state": {"method": "r²SCAN", "program": "dft", "energy_above_hull_meV_per_atom": 135, "magnetic_order": "none"}, "notes_on_the_results": {"notes": ["The plasma frequency is 8.33 eV along a, 8.18 along c and 5.68 along b, with a root mean square of 7.49. On their own k-mesh, these sums have 0.40 states per eV and atom at the Fermi level.", "The resistivity times λ is 9.27 × 10⁻¹⁶ Ω m² along a, 9.39 along c and 16.4 along b, with a harmonic mean of 10.9."]}, "run_times": {"this_property": ["r²SCAN single point with band energies (6 atoms, 336 k-points, bands at 96 k-points): 16 s on 4 vCPUs (AMD EPYC).", "r²SCAN single point with band energies, 6 runs (6 atoms, 336 k-points): from 7 s (bands at 238 k-points) to 18 s (bands at 1,571 k-points) on 16 vCPUs (AMD EPYC), summing to 71 s.", "BoltzTraP2, band interpolation and Boltzmann transport, 4 runs (6 atoms, 5 bands): from 11 s (570 irreducible k-points) to 26 s (1,571 irreducible k-points) on 4 vCPUs (AMD EPYC), summing to 62 s.", "Together these used 24 vCPU-minutes."]}}